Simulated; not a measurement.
{"formula": "CsZnAmTe3", "space_group": "Cmcm", "property": "band gap", "method": {"name": "HSE06, without phonons or spin–orbit coupling", "program": "our DFT code", "known_error": "We have no test on such magnets, and in our tests on four magnetic dioxides of actinides HSE06 missed the measured gap by 0.3 eV on average."}, "notes": ["Whether the gap is direct is judged in the zone of the magnetic cell, which is twice as large as the crystal's primitive cell and folds its bands.", "With americium this gap may depend on the code: in our one test, of its diiodide, VASP's was 0.4 eV narrower than our DFT code's.", "HSE06 with spin–orbit coupling isn't set up here for magnets.", "Spin–orbit coupling, which is left out, splits a partly filled f shell, and may change this gap markedly.", "The remaining notes are on the crystal's structure and ground state.", "Nearly all the compounds of Am from which the hull is built are copies of like elements' compounds, so a missing competing phase is likelier than usual.", "A partly filled 5f shell has several states in r²SCAN, and a calculation can end in one that is up to 0.1 eV per atom above the lowest, with another gap and another ranking of the magnetic orders. In our tests, r²SCAN's volumes for metals with moments on americium ran from 4 to 15% too large. In our tests against measurement, r²SCAN bound trivalent americium too weakly, by about 0.8 eV for each Am atom, and tetravalent by 0.4. So it can make americium divalent where it really isn't.", "The ground state's moments on americium are the spins alone, without the orbital moments that spin–orbit coupling brings. In trivalent americium, the usual kind, the orbital moment cancels the spin, so americium may really have no moment.", "DFT can miss strong correlation in the 5f bands of americium, so the real states at the Fermi level may be quite different.", "r²SCAN+rVV10 can give a metal moments that are too large, or that the real one lacks, and can choose the wrong order."], "caution": "The crystal's structure or ground state is in some doubt; see the notes after the results.", "values": {"band_gap_eV": 0.36, "gap_type": "indirect", "least_direct_gap_eV": 0.78, "band_gap_with_spin_orbit_eV": null}, "structure": {"cell": {"a": 4.45, "b": 16.568, "c": 11.908}, "sites": [["Cs", "4c", 0, 0.2581, 0.25], ["Zn", "4c", 0, 0.5408, 0.25], ["Am", "4a", 0, 0, 0], ["Te", "4c", 0, 0.9435, 0.25], ["Te", "8f", 0, 0.3749, 0.5617]], "relaxed_in": "r²SCAN+rVV10", "starting_structure": "a guess, made by putting other elements into another crystal's structure, with its cell estimated from like compounds, by learned potentials and a fit to DFT's volumes"}, "ground_state": {"method": "r²SCAN+rVV10", "program": "our DFT code", "energy_above_hull_meV_per_atom": 2, "band_gap_eV": 0.0, "band_gap_with_spin_orbit_eV": 0.0, "magnetic_order": "antiferromagnetic", "kind_of_order_is_decided_in_this_method": false}, "notes_on_the_results": {"notes": ["The remaining notes are on the crystal's structure and ground state.", "The magnetic order is undecided, since the lowest states are too close to rank with confidence.", "Spin–orbit coupling takes the ground state's density of states at the Fermi level from 0.41 to 0.51 per eV per atom."]}, "run_times": {"this_property": ["Our DFT code, HSE06 single point with band energies, 3 runs (24 atoms, 10 k-points, spin-polarised): from 30 min (bands at 5 k-points) to 54 min (bands at 9 k-points) on 32 vCPUs (Intel Xeon), summing to 1.9 h.", "Our DFT code, PBEsol+U single point, 2 runs (24 atoms, 4 k-points, spin-polarised): 74 to 84 s each on 4 vCPUs (Intel Xeon).", "Our DFT code, PBEsol+U search for the lowest filling of the orbitals (24 atoms, 4 k-points, spin-polarised, light settings): 4.3 min on 4 vCPUs (Intel Xeon).", "Together these used 63 vCPU-hours."]}}